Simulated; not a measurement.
{"formula": "Tl3Dy2ErTe6", "space_group": "C2/m", "property": "refractive index and optical absorption", "method": {"name": "r²SCAN+rVV10 by independent particles, moved to HSE06's gap, without excitons, local fields, phonons or spin–orbit coupling", "program": "our DFT code", "known_error": "We have no test with 4f electrons held in the core, and in our tests on 54 other crystals with direct gaps over 1.2 eV, it missed the refractive index measured below the gap by 3% on average."}, "notes": ["The onsets share the error of HSE06's gap. In our tests on six semiconductors with 4f electrons in the core, HSE06's gap was narrower than the measured one, mostly an edge of absorption, by 0.35 eV on average and by up to 0.6.", "Coordinates of k are in the reciprocal axes of the conventional cell.", "The remaining notes are on the crystal's structure and ground state.", "Dy and Er are calculated as trivalent, with their 4f electrons held in the core, so those moments and levels are left out. Their PAW files are pslibrary's, regenerated with an added f projector that was set by agreement with VASP.", "Without spin–orbit coupling, a narrow gap in r²SCAN+rVV10 of a compound of Sb, Te, Hg or Tl can be too wide as well as too narrow.", "With spin–orbit coupling a gap in r²SCAN+rVV10 is usually too narrow, so it needn't be nearer the real one than the gap without.", "The ground state's values with spin–orbit coupling are our DFT code's without it, plus the changes that VASP finds in r²SCAN, since our DFT code can't add it with our PAW files that hold 4f electrons in the core."], "caution": "Some of these results are doubtful; see the notes after them.", "structure": {"cell": {"a": 7.603, "b": 13.168, "c": 8.478, "beta": 107.39}, "sites": [["Tl", "2a", 0, 0, 0], ["Tl", "4g", 0, 0.3326, 0], ["Dy", "4h", 0, 0.1666, 0.5], ["Er", "2d", 0, 0.5, 0.5], ["Te", "4i", 0.2404, 0, 0.715], ["Te", "8j", 0.2371, 0.3343, 0.7143]], "relaxed_in": "r²SCAN+rVV10", "starting_structure": "a calculated one from the Alexandria database"}, "values": {"refractive_index_at_long_wavelengths": 3.01, "electronic_permittivity": 9.06, "refractive_index_at_589_nm": 3.5, "refractive_index_at_589_nm_by_polarisation": {"along b": 3.47, "along a": 3.47, "perpendicular to the ab plane": 3.55}, "birefringence_at_long_wavelengths": 0.077, "birefringence_at_589_nm": 0.077, "abbe_number": null, "onset_of_direct_absorption_at_1_per_μm_eV": 2.37, "onset_above_band_gap_eV": 1.41, "onset_of_direct_absorption_at_10_per_μm_eV": 2.86, "direct_absorption_at_589_nm_per_μm": 0.068, "efficiency_of_an_ideal_solar_cell_0.5_μm_thick_by_direct_absorption_percent": 5.0}, "ground_state": {"method": "r²SCAN+rVV10", "program": "our DFT code", "energy_above_hull_meV_per_atom": 0, "magnetic_order_without_4f_moments": "none"}, "notes_on_the_results": {"notes": ["Every transition is moved up by 0.21 eV, which makes the least direct gap 1.57 eV, as in HSE06. The band gap in HSE06 is 0.95 eV, and without phonons nothing is absorbed between the two.", "The transition across r²SCAN+rVV10's least direct gap, at a point near k = (0, 0.1, 0.5), is forbidden or nearly so: its Kane energy 2|p|²/m is under 0.01 eV. The first transition at that point whose mean Kane energy is 1 eV or more lies 1.32 eV higher.", "Direct absorption that is under 1 per μm, but can still matter in a thick piece, begins at the least direct gap of 1.57 eV.", "The polarisations' onsets lie close together: their spread, from where one reaches 1 per μm to where all do, is 0.03 eV.", "Up to 9 eV, the mean ε₂, smoothed by 0.1 eV, has peaks of 15 at 3.2 eV, 20 at 4.2 eV and 3.4 at 7.6 eV.", "Light of 589 nm lies above the direct gap, so the index there is the real part of a complex one, which we haven't tested and which can change fast with the wavelength. The mean index rises by 0.5598 from 656 to 486 nm, for an Abbe number of 4.5, which doesn't count, since the crystal absorbs at or near those wavelengths.", "Sunlight (AM1.5G) offers 50.8 mA/cm² above the band gap of 0.95 eV, of which a film 500 nm thick on a mirror, with no reflection at its front, absorbs 8.8 by direct transitions. With only the radiative loss of a perfect absorber with that gap, a film's efficiency would be 5.0%. With so indirect a gap a real film also absorbs with a phonon's help, as silicon does, and could be far more efficient.", "If p, d or f levels of Tl and Te form a band edge, spin–orbit coupling mixes them, which can brighten a weak or forbidden transition, though not one that parity forbids. The 4f electrons of Dy and Er are held in the core, so every transition from or to them is missing, and the real crystal can absorb light below these onsets.", "Spin–orbit coupling, which is left out, narrows the least direct gap by an estimated 0.25 eV, and may move the onsets by as much. The absorption at 589 nm could then be much stronger.", "The remaining notes are on the crystal's structure and ground state.", "The ground state's band edges weren't searched for again with spin–orbit coupling, so its gap with that may be too wide."]}, "run_times": {"this_property": ["Our DFT code, HSE06 single point with band energies (12 atoms, 36 k-points, bands at 7 k-points): 6.1 min on 16 vCPUs (Intel Xeon).", "Our DFT code, r²SCAN+rVV10 single point with independent-particle optics (12 atoms, 100 k-points, 169 bands, k·p interpolation between the k-points): 2.3 min on 16 vCPUs (Intel Xeon).", "Our DFT code, r²SCAN+rVV10 single point with independent-particle optics (12 atoms, 100 k-points, 1 k-point for the optics, 36 empty bands): 24 s on 16 vCPUs (Intel Xeon).", "Together these used 2.4 vCPU-hours."]}}